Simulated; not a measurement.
{"molecule": "Hf(NMe2)(OEt)", "what": "The cross section and rate for the ionisation of (dimethylamido)(ethoxo)hafnium by electrons, with its polarisability, in the gas", "formula": "C4H11HfNO", "ligands": {"NMe2": "dimethylamido", "OEt": "ethoxo"}, "about": "Each species is calculated as one molecule in vacuum, in its lowest form found. Molecules are chosen to fill series, and some have never been made.", "series": ["The ions of Hf(OEt)X, in the gas", "The ions of Hf(NMe2)X, in the gas", "The ions of Hf(NMe2)ₙ(OEt), in the gas", "The ions of Hf(NMe2)₂₋ₙ(OEt)ₙ, in the gas"], "method": {"structure": "The lowest form found of the neutral, a singlet, from starts that the learned potential OrbMol-v2 proposed. It was relaxed in ωB97X-D3(BJ), in PySCF.", "cross_section": "The binary-encounter-Bethe (BEB) model of Kim and Rudd (Phys. Rev. A 50, 3954), a formula with no fitted constant, on the binding and kinetic energies of Hartree–Fock orbitals from PySCF 2.15.1. Those are in def2-TZVP. The level with the largest share (100%) of the orbital that ωB97X-D3(BJ)'s ion lacks is moved to ωB97M-V's vertical ionisation energy, as is any that lies above that, and the others keep Hartree–Fock's energies, which are often too deep. The rates depend strongly on those levels, so they're rougher than the peak. It's the total over all the ions that a collision gives, but leaves out excitation followed by autoionisation. Orbitals of like energies are listed together. Atoms beyond Ne have that basis uncontracted, and SBKJC core potentials, after Huo and Kim (Chem. Phys. Lett. 319, 576). Ionisation from those cores is left out.", "on_G₀W₀'s_levels": "The same sum, on ωB97X-D3(BJ)'s orbitals in that basis, with their binding energies from PySCF's G₀W₀ (density-fitted, by analytic continuation), and with no level moved. Each estimates a band of the photoelectron spectrum, without spin–orbit coupling, though beyond about 20 eV a real band often breaks up into satellites. Levels that DFT puts deeper than 40 eV only keep DFT's energies, and are marked so. A level's make-up is Löwdin's, in the free atoms' orbitals.", "dipole_and_polarisability": "ωB97M-V without its VV10 term, in PySCF, with all electrons in x2c-TZVPPall and diffuse functions. The polarisability is the electronic part alone, from the dipole in small static fields."}, "checks_against_measurements": ["On 1 measured peak cross section of a transition metal's compound, BEB on Hartree–Fock's levels is off by 0.30 Å² (2.0%), but that is too few to judge. BEB on G₀W₀'s levels is off by 9.7%.", "The rates, and the cross sections away from the peak, aren't checked.", "On 23 measured first photoelectron bands of transition metals' compounds (mostly closed shells), G₀W₀ is off by a mean of 0.25 eV (2.6%) and at most 0.7 eV, which passes the limit of 5% that was set beforehand. Their deeper levels aren't checked.", "On 16 measured polarisabilities (of hydrides, halides, three metallocenes and OsO4), ωB97M-V is off by a mean of 0.31 Å³ (3.6%), which passes the limit of 6% that was set beforehand, as do its trends. It had no case like this one, so this counts as unchecked."], "vertical_ionisation_energy_eV": {"ωB97M-V": 6.29, "PBE0-D3(BJ)": 6.02, "r²SCAN-D4": 5.85, "B2GP-PLYP-D3(BJ)": 6.11, "CCSD(T)": 6.32}, "Hartree–Fock_orbitals_[binding_eV,kinetic_eV,electrons]": [[6.1, 15.7, 2, "moved to the ionisation energy"], [9.6, 38.8, 2], [12.1, 47.9, 4], [12.8, 42.4, 2], [14.1, 33.7, 2], [14.5, 33.2, 4], [14.8, 27.4, 2], [16.0, 44.2, 2], [16.4, 34.7, 2], [16.9, 26.0, 2], [17.0, 32.8, 2], [17.5, 29.4, 2], [17.6, 37.9, 2], [22.6, 40.2, 4], [26.0, 36.7, 2], [27.3, 40.3, 2], [32.0, 47.3, 2], [35.6, 70.1, 2], [45.0, 43.5, 6], [81.7, 33.2, 2], [306.2, 436.0, 8], [422.7, 601.9, 2], [559.0, 794.4, 2]], "BEB_cross_section_Å²": {"8 eV": 1.07, "10 eV": 2.2, "12 eV": 3.29, "15 eV": 5.15, "20 eV": 8.99, "30 eV": 14.5, "50 eV": 18.9, "70 eV": 19.8, "100 eV": 19.1, "200 eV": 15.1, "500 eV": 8.87, "1000 eV": 5.38}, "its_peak": {"eV": 71, "Å²": 19.8}, "BEB_rate_coefficient_for_Maxwellian_electrons_m³_per_s": {"kT = 2 eV": {"value": 2.5e-15, "with_the_methods'_highest_and_lowest_ionisation_energies": [2.5e-15, 3.4e-15]}, "kT = 3 eV": {"value": 1.1e-14, "with_the_methods'_highest_and_lowest_ionisation_energies": [1e-14, 1.3e-14]}, "kT = 5 eV": {"value": 4.2e-14, "with_the_methods'_highest_and_lowest_ionisation_energies": [4.2e-14, 4.8e-14]}, "kT = 10 eV": {"value": 1.6e-13, "with_the_methods'_highest_and_lowest_ionisation_energies": [1.6e-13, 1.8e-13]}}, "on_G₀W₀'s_levels": {"G₀W₀_levels_[binding_eV,kinetic_eV,electrons,make-up]": [[6.1, 17.3, 2, "65% Hf 6s, 29% Hf 5d"], [8.7, 39.9, 2, "64% N 2p"], [10.8, 50.9, 4, "53% O 2p"], [11.6, 43.8, 2, "34% N 2p, 22% C 2p"], [13.3, 34.1, 4, "48% C 2p, 33% H 1s"], [13.7, 32.6, 2, "50% C 2p, 36% H 1s"], [14.0, 28.0, 2, "59% C 2p, 38% H 1s"], [14.5, 43.4, 2, "51% C 2p, 31% O 2p"], [15.2, 35.7, 2, "48% C 2p, 26% N 2p"], [15.5, 26.3, 2, "52% C 2p, 25% H 1s"], [15.7, 33.7, 2, "47% C 2p, 22% H 1s"], [16.1, 37.6, 2, "39% C 2p, 22% O 2p"], [16.2, 28.6, 2, "57% C 2p, 24% H 1s"], [20.2, 41.4, 4, "30% H 1s, 26% C 2s"], [23.0, 38.0, 2, "48% C 2s, 31% H 1s"], [24.0, 41.9, 2, "50% C 2s, 26% H 1s"], [27.2, 47.8, 2, "41% N 2s, 27% C 2s"], [30.1, 70.2, 2, "60% O 2s"], [40.9, 43.4, 6, "97% Hf 5p", "DFT's"], [73.1, 33.6, 2, "98% Hf 5s", "DFT's"], [280.3, 435.5, 8, "99% C 1s", "DFT's"], [391.7, 601.4, 2, "100% N 1s", "DFT's"], [522.7, 793.8, 2, "100% O 1s", "DFT's"]], "BEB_cross_section_Å²": {"8 eV": 1.17, "10 eV": 2.46, "12 eV": 3.83, "15 eV": 6.19, "20 eV": 10.8, "30 eV": 17.1, "50 eV": 21.7, "70 eV": 22.5, "100 eV": 21.6, "200 eV": 16.9, "500 eV": 9.86, "1000 eV": 5.96}, "its_peak": {"eV": 68, "Å²": 22.5}, "BEB_rate_coefficient_for_Maxwellian_electrons_m³_per_s": {"kT = 2 eV": 2.9e-15, "kT = 3 eV": 1.2e-14, "kT = 5 eV": 5e-14, "kT = 10 eV": 1.9e-13}, "agreement": "Its first level, at 6.13 eV, is 2% below ωB97M-V's vertical ionisation energy. Its peak is 14% above that on Hartree–Fock's levels, and its rate at kT = 3 eV is 17% above theirs."}, "in_ωB97M-V": {"dipole_moment_D": 1.77, "mean_polarisability_Å³": 21.2}, "atoms_in_ωB97X-D3(BJ)_Å": "Hf 0.000 0.000 0.000; C 2.716 -1.662 -0.071; N 1.306 -1.491 -0.346; C 0.707 -2.643 -1.009; H 2.900 -2.531 0.590; H 3.296 -1.819 -1.001; H 3.117 -0.766 0.429; H -0.373 -2.471 -1.196; H 0.782 -3.558 -0.393; H 1.174 -2.842 -1.991; C 2.404 2.358 1.736; C 0.946 2.719 1.497; O 0.254 1.685 0.838; H 2.928 3.177 2.255; H 2.918 2.170 0.780; H 2.482 1.451 2.357; H 0.871 3.635 0.886; H 0.438 2.924 2.456", "run_times": ["ωB97X-D3(BJ) relaxations of a neutral species, with its vibrations, and its single points in four functionals and with spin–orbit coupling, and its ions at that structure, its Hartree–Fock orbitals and its dipole in small fields, in PySCF (18 atoms): 1,558 s on 8 vCPUs (AMD EPYC).", "ωB97X-D3(BJ) single points of a neutral and its cation, with the neutral's Hartree–Fock orbitals and G0W0 levels, in PySCF (18 atoms): 152 s on 8 vCPUs (AMD EPYC)."]}